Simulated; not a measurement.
{"formula": "CaPbAc2O6", "space_group": "P2_1/c", "property": "effective masses", "method": {"name": "r²SCAN without spin–orbit coupling or phonons, as the bare bands' conductivity masses, averaged over each edge's carriers at 300 K", "program": "The DFT code and BoltzTraP2 26.3.1", "known_error": "In our tests against HSE06 with spin–orbit coupling, r²SCAN's mean masses were 8% off for the electrons of 12 semiconductors and 13% off for the holes of nine, which were mostly too light."}, "notes": ["A carrier's mass is the harmonic mean over directions.", "The distance to the next band is the least at one k-point, among the states within 0.1 eV of the edge.", "Spin–orbit coupling on its heavy atoms can change the masses markedly.", "Coordinates of k are in the reciprocal axes of the conventional cell.", "The remaining notes are on the crystal's structure and ground state.", "The gap in r²SCAN is typically 20 to 30% too narrow, by our tests."], "values": {"electron_mass_mₑ": 0.6, "electron_masses_by_direction_mₑ": {"along b": 0.52, "at 14° from the normal to the bc plane": 0.63, "at 14° from c": 0.66}, "electron_density_of_states_mass_mₑ": 0.57, "effective_density_of_conduction_states_at_300_K_per_cm3": 1.1e+19, "conduction_bottom_at": "Γ", "distance_to_the_next_conduction_band_eV": 0.28, "hole_mass_mₑ": 1.6, "hole_masses_by_direction_mₑ": {"at 15° from the normal to the ab plane": 1.4, "along b": 1.5, "at 15° from a": 2.1}, "hole_density_of_states_mass_mₑ": 1.5, "effective_density_of_valence_states_at_300_K_per_cm3": 4.4e+19, "valence_top_at": "zone-boundary point k = (0.5, 0, 0)", "distance_to_the_next_valence_band_eV": 0.08}, "structure": {"cell": {"a": 5.96, "b": 6.177, "c": 10.421, "beta": 124.87}, "sites": [["Ca", "2a", 0, 0, 0], ["Pb", "2d", 0.5, 0, 0.5], ["Ac", "4e", 0.264, 0.0529, 0.7494], ["O", "4e", 0.1467, 0.0458, 0.258], ["O", "4e", 0.2623, 0.6926, 0.0564], ["O", "4e", 0.3722, 0.2076, 0.0617]], "relaxed_in": "r²SCAN", "starting_structure": "a calculated one from the Alexandria database"}, "ground_state": {"method": "r²SCAN", "program": "dft", "energy_above_hull_meV_per_atom": 0, "magnetic_order": "none"}, "run_times": {"this_property": ["r²SCAN single point with band energies, 5 runs (20 atoms, 36 k-points): from 16 s (bands at 57 k-points) to 52 s (bands at 320 k-points) on 16 vCPUs, summing to 2.4 min.", "BoltzTraP2, band interpolation and Boltzmann transport (20 atoms, 8 bands, 524 irreducible k-points): 6 s on 4 vCPUs (AMD EPYC).", "Together these used 39 vCPU-minutes."]}}